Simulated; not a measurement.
{"formula": "KSn2I5", "space_group": "I4/mcm", "property": "band gap", "method": {"name": "HSE06, without phonons or spin–orbit coupling, but for the values that name the coupling", "program": "dft", "known_error": "In our tests on 31 oxides and halides of Zn, Cd, Ga, In, Ge, Sn or Sb, HSE06's gap was nearly always narrower than the measured one, by 0.55 eV on average."}, "notes": ["HSE06's band edges were sought on its k-mesh, at points where the ground state's bands lie at or near their edges, and where its own levels pointed to a narrower gap. So a place that symmetry doesn't fix is usually taken from those bands, and is only rough.", "The change that spin–orbit coupling makes to the gap is from HSE06 made self-consistent with it.", "Coordinates of k are in the reciprocal axes of the conventional cell."], "structure": {"cell": {"a": 8.832, "c": 15.467}, "sites": [["K", "4a", 0, 0, 0.25], ["Sn", "8h", 0.1759, 0.6759, 0], ["I", "4c", 0, 0, 0], ["I", "16l", 0.1588, 0.6588, 0.3603]], "relaxed_in": "r²SCAN+rVV10", "starting_structure": "a calculated one from the Materials Project"}, "values": {"band_gap_eV": 2.0, "gap_type": "indirect", "valence_top_at": "near k = (0.5, 0, 0)", "conduction_bottom_at": "zone-boundary point k = (0, 0, 1)", "least_direct_gap_eV": 2.07, "least_direct_gap_at": "zone-boundary point k = (0, 0, 1)", "band_gap_with_spin_orbit_eV": 1.86, "least_direct_gap_with_spin_orbit_eV": 1.9}, "ground_state": {"method": "r²SCAN+rVV10", "program": "dft", "energy_above_hull_meV_per_atom": 4, "band_gap_eV": 1.6, "band_gap_with_spin_orbit_eV": 1.47, "magnetic_order": "none"}, "run_times": {"this_property": ["HSE06 single point with band energies, 2 runs (16 atoms): 19 s (2×2×2 k-mesh, bands at 2 k-points) and 30 s (16 k-points, bands at 3 k-points) on 16 vCPUs (AMD EPYC).", "HSE06+SOC single point with band energies (16 atoms, 2×2×2 k-mesh, bands at 2 k-points): 87 s on 32 vCPUs (AMD EPYC).", "Together these used 59 vCPU-minutes."]}}